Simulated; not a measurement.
{"material": "amorphous SiO₂/largely crystalline HfO₂ with an oxide layer of 75% Ga and 25% Ba", "family": "dipole layers between amorphous silica and largely crystalline hafnia", "design": {"dopant": "Ga", "codopant": "Ba", "share": 25}, "added_cations_1e14_per_cm2": {"Ba": 1.81, "Ga": 5.44}, "method": "Learned potentials made this structure. NEP89 quenched the two films, and PET-MAD relaxed them, and then, with every mass set to 25 u, melted the middle of the stack at 5000 K, held it at 3200 K for 4.5 ps, cooled it to 1400 K in 9 ps and then to 100 K, and relaxed it. r²SCAN at 500 eV (PAW, Γ point, dipole correction) then relaxed it for up to 12 steps, towards 0.12 eV/Å. Atoms tagged 0 stayed where the potentials put them, and those tagged 2 moved as one body. The undoped stacks' and crystalline oxides' values were calculated beforehand in the DFT code, with the same PAW files. A threshold shift is the vacuum step of a blank, which is the same stack with a layer of HfO₂, less this stack's.", "check_against_measurements": "This method missed its check: for six elements, differences between mean shifts were 0.32 V off, where 0.25 was allowed and predicting no change gives 0.44. That supports a large change's direction, and not its size. The other quantities are unchecked. No measured shift was compared for Ba. No measured shift was compared for Ga.", "limits": "There is no silicon channel, gate metal or fixed charge, and the layer was put at the interface by hand. The potentials have no explicit long-range electrostatics. PET-MAD's energies favour large dipoles more than r²SCAN's do, so it probably exaggerates differences between layers. The slab's free faces can set its gap. The melt's height is fixed by an assumed volume for each oxide, which the added thickness mostly repeats.", "note": "This is one small glass. Its step scatters from glass to glass by 0.6 to 1.2 V, depending on the layer, so only the mean of many is a prediction. A state's shares are as the DFT code divides it among the atoms, and another division would give other shares.", "zero_of_the_shifts": "The blank only adds HfO₂ to HfO₂, which should shift nothing, yet its vacuum step lies 0.26 ± 0.05 V from that of the stack with no layer, for an unknown cause. So the zero of these shifts is unsure by about that much, and those from the blank were mostly more negative than the measured ones.", "threshold_shift_of_all_cells_V": {"mean": -0.39, "standard_error": 0.079, "cells": 128, "mean_from_the_stack_with_no_layer": -0.126}, "r2SCAN": {"vacuum_step_hafnia_less_silica_eV": -1.49, "slab_gap_eV": 4.264, "highest_filled_state_shares": {"Si": 0.0, "O": 0.95, "Hf": 0.03, "Ga": 0.01, "Ba": 0.0}, "lowest_empty_state_shares": {"Si": 0.0, "O": 0.4, "Hf": 0.6, "Ga": 0.0, "Ba": 0.0}, "threshold_shift_V": -0.126, "largest_force_left_eV_per_angstrom": 0.072, "dopants": {"Ba": {"effective_coordination_number": 7.06, "oxygen_bond_angstrom": 2.852, "share_of_its_oxygens_on_Si": 0.5, "share_of_its_oxygens_on_Hf": 0.56}, "Ga": {"effective_coordination_number": 4.06, "oxygen_bond_angstrom": 1.863, "share_of_its_oxygens_on_Si": 0.39, "share_of_its_oxygens_on_Hf": 0.44}}, "Si_O_Si_bridges": 42, "oxygens_on_one_Si": 12, "O_O_bonds": 0}, "structure_from_the_learned_potentials": {"cell_angstrom": [10.5, 10.5, 29.0], "elements": "Si O Si O O O O O O Si O O O O Si Si O Si O Si O O O O Si O Si Si O O Si O O Si Si Si O O O Si O Si O O O Si Si Si Si O O O O O O O O O O O Si Si O O Si O O Si O O O O Hf O O O O O O O O O O O Hf Hf Hf O Hf O O O O O Hf Hf O O Hf O Hf O O O Hf O O O O Hf Hf O O Hf O O O O Hf Hf O O Hf Hf O O Hf O O Hf O O O Hf Hf O O O Hf O Hf O Hf O O Ga O Ga O O O O O Ba O Ga O Ba O Ga Ga Ga O", "tags": "1110101011001010111000011000011000001001101011011110011011100010000111001111212221121112122211122121222212112221222121112112111221111221122122221111111111111111111", "positions_angstrom": [[5.169, 8.361, 11.931], [10.409, 1.017, 10.429], [2.338, 8.796, 11.595], [9.895, 1.526, 6.357], [5.57, 4.295, 13.518], [2.95, 8.216, 5.635], [5.153, 6.833, 12.386], [3.954, 6.67, 9.059], [6.982, 3.167, 15.474], [10.442, 0.374, 11.915], [7.539, 0.433, 5.588], [5.524, 9.154, 5.56], [1.646, 7.318, 11.826], [8.316, 4.594, 8.0], [7.798, 9.411, 11.6], [4.426, 3.384, 8.883], [3.636, 1.948, 12.769], [7.23, 4.516, 9.235], [1.937, 2.527, 10.72], [0.412, 2.685, 6.9], [1.203, 8.597, 7.546], [1.874, 0.763, 8.524], [1.94, 2.366, 6.483], [7.466, 5.985, 9.937], [8.311, 6.312, 11.282], [10.326, 4.081, 6.335], [7.068, 9.426, 6.03], [8.041, 10.284, 8.629], [0.317, 2.795, 8.529], [5.301, 8.498, 10.308], [3.256, 3.006, 11.59], [9.375, 7.399, 7.58], [2.1, 6.208, 7.129], [9.219, 7.242, 5.963], [4.06, 9.236, 6.289], [2.875, 1.327, 7.334], [0.28, 1.385, 13.104], [3.12, 4.274, 8.554], [8.546, 5.795, 5.638], [6.02, 4.475, 15.121], [6.394, 9.327, 12.445], [1.636, 7.568, 6.356], [8.274, 7.892, 11.467], [5.764, 4.244, 8.529], [7.339, 3.494, 10.493], [3.367, 1.493, 14.318], [8.265, 1.59, 6.465], [4.093, 8.264, 9.277], [0.65, 6.803, 10.642], [4.452, 3.05, 10.489], [7.605, 10.119, 10.155], [0.289, 7.352, 5.43], [3.415, 0.221, 6.29], [9.936, 5.914, 11.207], [2.762, 8.851, 10.019], [9.588, 9.929, 8.294], [7.908, 5.477, 12.571], [3.724, 8.986, 12.42], [9.018, 10.201, 12.296], [7.849, 1.303, 8.044], [10.303, 8.498, 8.343], [2.657, 5.803, 8.604], [1.449, 5.856, 9.646], [7.112, 9.356, 7.662], [8.732, 4.411, 6.456], [4.313, 8.902, 7.84], [8.168, 8.371, 5.428], [1.045, 1.772, 9.555], [1.195, 9.841, 11.946], [0.027, 8.079, 9.877], [4.19, 2.051, 7.98], [7.878, 3.098, 5.964], [6.118, 1.812, 19.461], [5.926, 3.152, 17.977], [0.51, 5.798, 19.789], [1.034, 4.846, 15.796], [0.763, 4.21, 23.571], [4.265, 3.151, 19.851], [4.265, 4.211, 23.571], [0.764, 9.46, 23.571], [9.516, 1.801, 21.561], [4.311, 0.606, 19.823], [1.923, 7.819, 17.018], [7.765, 9.458, 23.57], [0.374, 9.173, 17.298], [1.144, 3.071, 16.655], [5.656, 7.456, 19.508], [4.266, 9.459, 23.571], [2.326, 7.126, 19.177], [6.016, 9.776, 21.751], [6.013, 1.803, 21.562], [9.516, 9.776, 21.75], [6.232, 0.695, 17.647], [6.856, 8.514, 16.627], [0.765, 0.529, 14.939], [2.514, 8.309, 23.142], [4.262, 7.019, 23.509], [4.735, 4.271, 16.077], [9.516, 3.059, 23.144], [10.477, 9.31, 15.36], [4.265, 5.644, 22.041], [7.767, 4.21, 23.572], [7.767, 7.018, 23.511], [4.266, 1.769, 23.518], [9.243, 7.731, 19.617], [2.515, 4.528, 21.753], [3.967, 8.306, 18.96], [8.152, 2.968, 19.433], [9.516, 4.523, 21.748], [6.015, 3.059, 23.144], [9.516, 8.308, 23.142], [7.7, 0.578, 20.009], [0.765, 7.017, 23.515], [4.266, 0.397, 22.045], [2.509, 7.055, 21.557], [4.216, 5.883, 19.934], [0.766, 1.768, 23.517], [2.843, 2.885, 17.789], [7.576, 6.638, 16.935], [9.489, 1.388, 19.362], [2.517, 1.806, 21.563], [0.711, 8.47, 19.321], [9.361, 4.552, 19.061], [2.515, 3.061, 23.146], [0.885, 0.821, 19.932], [5.926, 6.138, 18.018], [2.766, 1.774, 19.488], [6.016, 4.527, 21.753], [6.016, 7.052, 21.559], [4.405, 4.476, 18.284], [7.409, 8.428, 19.467], [0.098, 2.961, 18.443], [7.746, 0.482, 15.322], [7.766, 0.394, 22.044], [0.765, 5.646, 22.041], [9.226, 10.43, 17.934], [9.351, 7.65, 17.603], [7.765, 1.768, 23.513], [0.767, 0.396, 22.044], [6.819, 5.857, 15.299], [7.767, 5.643, 22.042], [9.518, 7.052, 21.559], [6.015, 8.309, 23.141], [2.516, 9.78, 21.754], [8.339, 2.758, 13.115], [7.141, 3.842, 12.298], [2.188, 2.43, 14.96], [8.356, 2.053, 14.774], [8.094, 5.939, 19.893], [8.792, 5.061, 17.327], [3.387, 6.512, 14.686], [1.288, 0.522, 16.948], [2.645, 0.028, 14.387], [4.333, 8.99, 15.864], [2.798, 5.647, 17.809], [4.1, 5.604, 13.236], [2.95, 4.45, 12.292], [0.193, 4.054, 13.237], [10.088, 2.268, 15.523], [5.794, 2.082, 16.444], [2.262, 6.171, 16.086], [7.641, 10.137, 16.925], [4.676, 1.304, 15.241]]}, "structure_after_r2SCAN": {"cell_angstrom": [10.5, 10.5, 29.0], "elements": "Si O Si O O O O O O Si O O O O Si Si O Si O Si O O O O Si O Si Si O O Si O O Si Si Si O O O Si O Si O O O Si Si Si Si O O O O O O O O O O O Si Si O O Si O O Si O O O O Hf O O O O O O O O O O O Hf Hf Hf O Hf O O O O O Hf Hf O O Hf O Hf O O O Hf O O O O Hf Hf O O Hf O O O O Hf Hf O O Hf Hf O O Hf O O Hf O O O Hf Hf O O O Hf O Hf O Hf O O Ga O Ga O O O O O Ba O Ga O Ba O Ga Ga Ga O", "tags": "1110101011001010111000011000011000001001101011011110011011100010000111001111212221121112122211122121222212112221222121112112111221111221122122221111111111111111111", "positions_angstrom": [[5.181, 8.348, 11.904], [10.387, 0.991, 10.403], [2.345, 8.782, 11.582], [9.895, 1.526, 6.357], [5.513, 4.236, 13.388], [2.95, 8.216, 5.635], [5.182, 6.806, 12.313], [3.954, 6.67, 9.059], [6.899, 3.134, 15.344], [10.436, 0.346, 11.886], [7.539, 0.433, 5.588], [5.524, 9.154, 5.56], [1.639, 7.311, 11.812], [8.316, 4.594, 8.0], [7.805, 9.366, 11.599], [4.426, 3.384, 8.883], [3.595, 1.921, 12.726], [7.232, 4.492, 9.227], [1.911, 2.512, 10.703], [0.412, 2.685, 6.9], [1.203, 8.597, 7.546], [1.874, 0.763, 8.524], [1.94, 2.366, 6.483], [7.445, 5.949, 9.954], [8.302, 6.256, 11.293], [10.326, 4.081, 6.335], [7.068, 9.426, 6.03], [8.041, 10.284, 8.629], [0.317, 2.795, 8.529], [5.31, 8.517, 10.287], [3.234, 2.989, 11.559], [9.375, 7.399, 7.58], [2.1, 6.208, 7.129], [9.219, 7.242, 5.963], [4.06, 9.236, 6.289], [2.875, 1.327, 7.334], [0.264, 1.372, 13.064], [3.12, 4.274, 8.554], [8.546, 5.795, 5.638], [5.925, 4.4, 15.008], [6.397, 9.316, 12.438], [1.636, 7.568, 6.356], [8.24, 7.832, 11.509], [5.764, 4.244, 8.529], [7.358, 3.439, 10.452], [3.349, 1.43, 14.263], [8.265, 1.59, 6.465], [4.097, 8.262, 9.273], [0.64, 6.805, 10.631], [4.447, 3.034, 10.48], [7.623, 10.08, 10.155], [0.289, 7.352, 5.43], [3.415, 0.221, 6.29], [9.931, 5.903, 11.179], [2.762, 8.842, 10.008], [9.588, 9.929, 8.294], [7.963, 5.347, 12.554], [3.733, 8.952, 12.404], [9.035, 10.141, 12.293], [7.849, 1.303, 8.044], [10.303, 8.498, 8.343], [2.657, 5.803, 8.604], [1.439, 5.864, 9.63], [7.112, 9.356, 7.662], [8.732, 4.411, 6.456], [4.313, 8.902, 7.84], [8.168, 8.371, 5.428], [1.028, 1.754, 9.545], [1.205, 9.835, 11.916], [0.01, 8.086, 9.88], [4.19, 2.051, 7.98], [7.878, 3.098, 5.964], [5.986, 1.601, 19.291], [5.787, 2.842, 17.708], [0.332, 5.676, 19.611], [0.979, 4.81, 15.613], [0.668, 4.046, 23.413], [4.228, 2.959, 19.666], [4.169, 4.046, 23.413], [0.669, 9.295, 23.413], [9.421, 1.636, 21.404], [4.163, 0.424, 19.698], [1.93, 7.707, 16.872], [7.669, 9.294, 23.412], [0.357, 9.01, 17.136], [1.082, 3.088, 16.555], [5.65, 7.224, 19.346], [4.17, 9.294, 23.413], [2.337, 6.973, 19.022], [5.92, 9.612, 21.593], [5.918, 1.639, 21.404], [9.42, 9.611, 21.592], [6.034, 0.308, 17.65], [6.858, 8.36, 16.36], [0.764, 0.475, 14.883], [2.418, 8.144, 22.984], [4.166, 6.854, 23.351], [4.607, 4.344, 15.923], [9.42, 2.895, 22.986], [10.41, 9.272, 15.222], [4.17, 5.479, 21.883], [7.671, 4.045, 23.414], [7.672, 6.853, 23.354], [4.171, 1.605, 23.36], [9.295, 7.481, 19.422], [2.419, 4.364, 21.595], [3.977, 8.113, 18.782], [8.015, 2.767, 19.23], [9.42, 4.359, 21.591], [5.92, 2.894, 22.986], [9.42, 8.143, 22.984], [7.619, 0.396, 19.858], [0.669, 6.853, 23.357], [4.171, 0.232, 21.888], [2.414, 6.89, 21.399], [4.141, 5.705, 19.765], [0.67, 1.604, 23.359], [2.747, 2.792, 17.665], [7.543, 6.5, 16.772], [9.406, 1.222, 19.229], [2.421, 1.642, 21.405], [0.692, 8.295, 19.171], [9.215, 4.355, 18.912], [2.419, 2.896, 22.988], [0.789, 0.649, 19.793], [5.903, 5.935, 17.846], [2.658, 1.618, 19.325], [5.921, 4.362, 21.595], [5.92, 6.887, 21.401], [4.354, 4.274, 18.058], [7.41, 8.169, 19.133], [0.029, 2.822, 18.345], [7.54, 0.671, 15.612], [7.671, 0.229, 21.886], [0.669, 5.481, 21.883], [9.197, 10.224, 17.843], [9.369, 7.474, 17.396], [7.67, 1.603, 23.355], [0.671, 0.232, 21.886], [6.781, 5.76, 15.142], [7.672, 5.478, 21.884], [9.423, 6.887, 21.401], [5.919, 8.144, 22.983], [2.421, 9.616, 21.596], [8.283, 2.607, 13.034], [7.109, 3.752, 12.252], [2.164, 2.346, 14.938], [8.34, 2.06, 14.741], [7.966, 5.734, 19.762], [8.746, 4.892, 17.162], [3.338, 6.515, 14.528], [1.284, 0.345, 16.884], [2.617, -0.031, 14.305], [4.278, 8.911, 15.8], [2.713, 5.486, 17.66], [4.088, 5.588, 13.128], [2.911, 4.44, 12.228], [0.13, 4.031, 13.123], [10.053, 2.183, 15.48], [6.014, 1.682, 16.255], [2.265, 6.075, 15.924], [7.554, 9.883, 17.034], [4.67, 1.202, 15.131]]}, "run_times": ["melt and quench of 2 cells with the learned potential PET-MAD, 64 runs (163 atoms): 2,168 to 7,586 s each on 4 vCPUs (AMD EPYC, Intel Xeon).", "r²SCAN relaxation, 128 runs (163 atoms): 116 to 710 s each on 16 vCPUs (AMD EPYC, Intel Xeon).", "HSE06 single point, 4 runs (163 atoms): 454 to 679 s each on 16 vCPUs (AMD EPYC)."]}